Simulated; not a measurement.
{"material": "amorphous Hf₇₈Ta₂₂ oxide", "nominal_atomic_percent": {"Hf": 25.08, "O": 67.85, "Ta": 7.07}, "how_its_cells_were_made": "The learned potential PET-MAD-S 1.6 cooled 6 melts of about 100 atoms (starting temperature 4300 to 4500 K) at 95 to 99 K/ps, with its pressure corrected to DFT's, to 45% of their starting temperature, and then to 300 K in a few ps. VASP, in r²SCAN+rVV10 without spin, then relaxed each glass's atoms and volume at 0 K. Springs kept the hot anions from pairing. So fast a quench leaves more disorder than a real glass has, and the composition may really crystallise or unmix.", "cell": "Number 6 of 6. One cell's values scatter about the glass's.", "atoms_in_the_cell": {"Hf": 25, "O": 65, "Ta": 6}, "structure": {"method": "A learned potential's quench, last relaxed in r²SCAN+rVV10 by our DFT code.", "cubic_cell_side_angstrom": 10.655, "positions_angstrom": {"Hf": [[8.82, 7.33, 10.43], [3.78, 5.06, 1.58], [5.3, 7.59, 9.0], [2.79, 9.95, 10.14], [8.88, 4.26, 5.72], [0.03, 4.45, 8.43], [0.52, 1.75, 5.78], [2.14, 0.31, 2.49], [3.68, 2.91, 4.87], [3.56, 8.05, 4.34], [9.21, 7.28, 6.16], [3.7, 10.2, 6.92], [8.64, 8.67, 2.55], [4.83, 1.74, 10.49], [1.37, 7.34, 8.88], [10.35, 0.1, 0.06], [0.01, 4.67, 0.88], [5.9, 2.52, 6.92], [6.06, 5.66, 4.6], [7.46, 0.69, 1.35], [1.22, 5.03, 4.18], [8.17, 10.38, 5.44], [7.34, 10.12, 8.54], [1.56, 7.72, 1.83], [0.28, 10.0, 7.82]], "O": [[9.17, 1.59, 0.81], [8.7, 9.61, 0.71], [4.28, 9.45, 2.5], [9.51, 2.51, 4.67], [8.13, 8.98, 6.91], [4.18, 3.71, 0.16], [10.14, 7.54, 1.72], [7.37, 7.45, 1.42], [3.45, 7.1, 8.28], [7.69, 5.59, 9.69], [3.99, 0.54, 9.0], [0.18, 8.03, 7.16], [5.7, 4.94, 2.53], [7.49, 6.22, 5.83], [6.8, 0.81, 4.37], [3.27, 0.8, 0.8], [9.03, 0.06, 3.06], [1.72, 3.2, 5.1], [5.38, 5.59, 8.18], [3.86, 3.71, 6.91], [1.14, 0.42, 9.43], [9.91, 0.19, 6.2], [3.76, 7.09, 1.98], [4.39, 1.33, 6.06], [1.95, 6.76, 3.67], [10.4, 8.6, 9.62], [6.68, 9.64, 2.43], [5.65, 7.41, 3.58], [7.32, 8.17, 9.33], [4.79, 8.77, 10.63], [7.81, 4.64, 3.96], [10.11, 5.79, 4.84], [7.03, 0.74, 6.99], [0.72, 1.38, 1.51], [8.78, 8.55, 4.53], [5.67, 2.9, 8.85], [6.62, 0.56, 10.16], [3.2, 4.24, 3.31], [9.25, 0.1, 8.87], [5.34, 9.21, 7.87], [9.46, 5.61, 7.36], [1.75, 0.54, 6.78], [8.77, 5.17, 1.34], [7.52, 3.55, 6.89], [5.52, 3.68, 5.06], [4.36, 6.34, 5.58], [1.95, 5.55, 5.97], [3.63, 1.28, 3.59], [4.86, 9.65, 5.0], [5.27, 6.17, 0.13], [2.27, 7.83, 10.56], [2.81, 8.7, 5.96], [5.59, 1.3, 1.82], [6.73, 3.39, 0.48], [2.22, 9.2, 8.34], [0.04, 3.41, 10.1], [10.44, 6.07, 9.92], [0.08, 3.72, 2.7], [7.96, 2.42, 2.62], [1.81, 5.29, 8.46], [1.75, 5.54, 1.33], [1.26, 9.7, 1.05], [10.37, 3.17, 6.98], [2.0, 9.12, 3.32], [0.77, 1.01, 3.88]], "Ta": [[9.96, 1.85, 2.8], [5.46, 8.03, 1.68], [6.09, 4.68, 9.74], [7.42, 4.15, 2.14], [3.41, 5.53, 7.1], [5.26, 0.18, 3.56]]}}, "density": {"method": "The volume that VASP's r²SCAN+rVV10 gave after the learned potential's quench.", "known_error": "It was 4% from the measured density (root mean square) in 45 oxide glasses and dense films.", "g_per_cm3": 9.04}, "thermal_conductivity": {"method": "Calculated by the harmonic theory of Allen and Feldman, in r²SCAN+rVV10 without spin, by our plane-wave PAW DFT code. That relaxed the cell's atoms again at its volume, to 0.003 eV/Å, and found its force constants by perturbation theory, at 500 eV and Γ. They were interpolated to 4×4×4 wavevectors, with the long-ranged forces of the Born charges. A mode's diffusivity sums its couplings to the others by the heat flux, and we gave that sum's delta function a Gaussian's standard deviation of 1.2 meV, which is four spacings of the lower half of the modes. The modes have Bose–Einstein statistics, and the structure is frozen at every temperature. Anharmonicity, the long free paths of sound waves, any electrons' heat and a film's interfaces are left out.", "known_error": "It usually reads low, and it failed its check on films. For about 55 bulk oxide glasses at room temperature, it gave a median 0.8 of the measured value, and 0.65 to 1.1 for eight in ten. About a quarter of those were measured as diffusivities, which we multiplied by our own heat capacities. For 19 oxide and nitride films the median was 0.8 too, but that range was 0.5 to 1.6, and it predicted the changes between one laboratory's films no better than assuming none. In–Zn and In–Ga–Zn oxides read 0.45 to 0.75, and no oxide of Hf or Zr could be checked. Other temperatures are nearly unchecked, and the cold values can be much lower still, as Si₃N₄'s was at 100 K.", "at_300_k_w_per_m_k": 0.797, "along_x_y_and_z_at_300_k_w_per_m_k": [0.773, 0.799, 0.82], "by_temperature_w_per_m_k": {"100 K": 0.386, "150 K": 0.536, "200 K": 0.651, "250 K": 0.736, "300 K": 0.797, "400 K": 0.875, "500 K": 0.918, "600 K": 0.944}}, "dielectric_response": {"method": "Perturbation theory in r²SCAN+rVV10 by our DFT code, on a shifted 2×2×2 mesh, with the ions' part from the harmonic modes at Γ. One soft mode can dominate that part in a cell.", "known_error": "These weren't themselves checked against measurements. In 356 oxide cells both constants were a median 2% above those of a method in VASP, whose static constant erred by about 25% against measured oxides. That one was 1.6 to 1.8 times too high for five of nine films with much La or Zr, and only 0.4 to 0.6 of the four highest measured constants, those of Nb₂O₅, SrTa₂O₆, LaLuO₃ and a bismuth borate.", "electronic_dielectric_constant": 4.39, "static_dielectric_constant": 21.1, "mean_born_charges_e": {"Hf": 5.08, "O": -2.5, "Ta": 5.9}}, "run_times": ["r²SCAN+rVV10 relaxation, perturbation theory with a field and Allen–Feldman sums in our DFT code (96 atoms): 756 s on 16 vCPUs (AMD EPYC)."]}